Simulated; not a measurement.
{"formula": "CuNiSe4", "space_group": "P2_1/c", "property": "altermagnetism and spin splitting", "method": {"name": "r²SCAN", "program": "The DFT code and BoltzTraP2 26.3.1", "known_error": "Its classing of a given order agreed with a second analysis for all 137 antiferromagnets in our tests, and r²SCAN overstated the largest splitting by 40% in the one metal that we set against photoemission (Yang et al., arXiv:2405.12575)."}, "notes": ["In the calculated order, spins are opposed in all of the Ni–Ni pairs at 4.29 Å and in none at 6.07 Å. The real crystal's pattern can be another.", "The remaining notes are on the crystal's structure and ground state.", "Without a U, r²SCAN can turn an insulating sulfide or selenide with moments into a metal, as r²SCAN did GaV₄S₈ in our tests, though most such metals had no gap in HSE06 either.", "r²SCAN can give a metal moments that are too large, or that the real one lacks, and can choose the wrong order."], "values": {"is_altermagnet": true, "largest_spin_moment_within_a_sphere_μB": 1.11, "wave_type": "d", "mean_splitting_in_the_top_1_eV_of_filled_states_eV": 0.064, "mean_splitting_in_the_bottom_1_eV_of_empty_states_eV": 0.055, "largest_splitting_in_those_filled_states_eV": 0.313, "largest_spin_polarisation_of_a_current_percent": null, "is_clearly_below_other_sorts_of_order": null, "best_other_order_less_best_altermagnet_meV_per_magnetic_atom": 31}, "structure": {"cell": {"a": 6.077, "b": 6.068, "c": 6.059, "beta": 90.49}, "sites": [["Cu", "2a", 0, 0, 0], ["Ni", "2d", 0.5, 0, 0.5], ["Se", "4e", 0.1163, 0.1088, 0.3901], ["Se", "4e", 0.3927, 0.6163, 0.384]], "relaxed_in": "r²SCAN", "starting_structure": "a guess, made by putting other elements into another crystal's structure, and relaxing or resizing it with learned potentials"}, "ground_state": {"method": "r²SCAN", "program": "dft", "energy_above_hull_meV_per_atom": 0, "magnetic_order": "antiferromagnetic"}, "notes_on_the_results": {"notes": ["It is an altermagnet, of d-wave type. No translation or inversion takes one spin's atoms to the other's, but a twofold screw rotation does. So the two spins' bands are split, with a sign that changes across two surfaces through Γ. Of the orders that were searched, the best that isn't an altermagnet lies 31 meV per Ni higher. An order that alternates from cell to cell is no altermagnet. For each of the 7 distinct ways to double the cell, the one that is most like this order was also run, with no atom moved from this order's own relaxed structure. The lowest of those, which alternates across the (100) planes, lies 40 meV per Ni higher. The energy that is given for the best other order counts the lowest of the doubled cells too.", "The splittings leave out spin–orbit coupling, and are between each band and the same band of the other spin at its k-point. A mean splitting is over a mesh of 1,009 k-points that is skewed to keep off the planes where symmetry allows no splitting. The largest splitting found in the top 1 eV of the filled states is 0.31 eV, between −0.87 and −0.55 eV from the Fermi level, at a point near k = (0.09, 0.43, −0.2). Bands are paired in order of energy, which understates a splitting where they cross. By BoltzTraP2, at 300 K and with one relaxation time for both spins, a current is polarised by 2% at most, which is less than the k-mesh resolves. Here k is in the reciprocal axes of the conventional cell."]}, "run_times": {"this_property": ["r²SCAN single point with band energies (12 atoms, 392 k-points, bands at 504 k-points, spin-polarised): 1.7 min on 16 vCPUs (AMD EPYC).", "BoltzTraP2, band interpolation and Boltzmann transport for one spin (12 atoms, 5 bands, 450 irreducible k-points): 3 s on 16 vCPUs (AMD EPYC).", "r²SCAN single point, 8 runs (spin-polarised): from 21 s (12 atoms, 192 k-points) to 73 s (24 atoms, 96 k-points) on 16 vCPUs (AMD EPYC), summing to 7.6 min.", "Together these used 2.5 vCPU-hours."]}}